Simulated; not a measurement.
{"material": "amorphous Ti₀.₈Si₀.₂O₂ on 4H-SiC", "family": "amorphous insulators on GaN and silicon carbide", "design": {"channel": "4H-SiC", "host": "Ti", "guest": "Si", "share": 0.2, "nitrogen": 0}, "what": "one cell of amorphous Ti₀.₈Si₀.₂O₂", "formula": "Ti28O70Si7", "method": "Quenched from the melt with the learned potential PET-MAD, which also gave the vibrations, and relaxed with its cell in r²SCAN (our DFT code). The gap with vibrations is from one snapshot, so its difference from the gap at rest is noisy. A gap is at Γ. It passes over one filled level for every 20 anions, and up to as many empty ones that are spread over fewer than ten atoms. The number of empty levels that are passed over is 2 in r²SCAN, 1 in HSE06, and in dielectric-dependent PBE0 1 at rest and 2 in the snapshot. So those four gaps may not all end on the same level. With 1 empty level passed over in each, and the same filled ones, the gaps would be 3.63, 4.87, 6.08 and 5.88 eV. Our DFT code is version 0.2.0, and VASP is version 6.6.1, in our patched build r10. PET-MAD gives forces in two ways, as the gradient of its energy and by a quicker direct prediction, which needn't agree with it. This cell was quenched with the gradient, and the glasses in the method's own check against measurements with the direct forces. The optical permittivity is from r²SCAN in VASP.", "check_against_measurements": {"summary": "Barriers for holes were compared with 18 photoemission values from three groups, mostly of simple oxides on GaN. A change of insulator within one group's values was 0.63 eV off, against 1.03 eV for predicting no change, but among the metal oxides alone it was hardly better than predicting no change. Barriers for electrons failed the same check (1.6 eV off, no better than no change), and oxynitrides, the interface's own dipole and the other properties are unchecked.", "properties": {"barrier for holes": {"bar": "missed, with an error in a change of 0.63 eV, where 0.5 was allowed and predicting no change gives 1.03", "least_change_taken_as_resolved": "0.65 eV"}}, "failed": {"barrier for electrons": "an error in a change of 1.63 eV, against a bar of 0.50 and 1.60 for predicting no change"}}, "known_limit": "Against 12 measured cases on GaN and SiC, ten of this method's conduction edges were within about 0.8 eV, as often high as low. MgO's was about 3 eV too low, and that of an oxide of Al and Ti 1.5 eV too high. So a change in the barrier for electrons between insulators was no better than predicting none.", "caveats": ["By our own rule, a cell is partly crystallised if its cations' strongest Bragg peak is over half a perfect crystal's. Glassy ones have 0.15 to 0.4 of it, and some lie between.", "The hybrid's gaps of these glasses can miss those of real films by about 2 eV either way. Silica's is 9.9 eV against a measured 8.9 (Afanas'ev and Stesmans, 2000), and MgO's barriers on GaN are 2.3 eV for holes and 0.1 for electrons, against a measured 1.2 and 2.8 (Supardan and colleagues, 2019)."], "quench_ps": 14.4, "partly_crystallised": false, "density_g_cm3": 2.592, "optical_permittivity_zz": 3.399, "gap_ev": {"r2scan": 3.646, "hse06": 4.871, "dielectric_dependent_pbe0": 6.077, "dielectric_dependent_pbe0_with_vibrations": 5.945}, "cations": {"Si": {"anions_around": 4.0, "median_bond_angstrom": 1.62}, "Ti": {"anions_around": 4.536, "median_bond_angstrom": 1.831}}, "largest_force_left_ev_angstrom": 0.035, "structure_from_learned_potential": {"lattice_angstrom": [[11.965, 0.0, 0.0], [0.0, 11.965, 0.0], [0.0, 0.0, 11.965]], "sites_fractional": [["Ti", 0.6584, 0.9627, 0.0524], ["O", 0.5814, 0.5952, 0.9344], ["Ti", 0.925, 0.6058, 0.1001], ["Ti", 0.7287, 0.6096, 0.8928], ["Si", 0.317, 0.4766, 0.1116], ["O", 0.215, 0.5454, 0.6128], ["O", 0.7841, 0.4051, 0.3207], ["Ti", 0.2091, 0.2964, 0.4113], ["Ti", 0.7093, 0.256, 0.5641], ["O", 0.7777, 0.9042, 0.1075], ["Ti", 0.4852, 0.2678, 0.1759], ["O", 0.8166, 0.6766, 0.414], ["O", 0.8179, 0.9355, 0.5223], ["O", 0.6243, 0.7992, 0.2952], ["O", 0.6245, 0.0051, 0.3818], ["O", 0.3767, 0.3698, 0.167], ["O", 0.781, 0.7519, 0.8816], ["Ti", 0.3914, 0.4027, 0.837], ["O", 0.0612, 0.2362, 0.9623], ["O", 0.2683, 0.3324, 0.8814], ["O", 0.5583, 0.2533, 0.6191], ["Ti", 0.9525, 0.3429, 0.9601], ["O", 0.6953, 0.1045, 0.6063], ["Si", 0.6909, 0.8395, 0.8293], ["Si", 0.0822, 0.8126, 0.0293], ["O", 0.4505, 0.5162, 0.5274], ["Ti", 0.9524, 0.6821, 0.3477], ["O", 0.0199, 0.6898, 0.0226], ["O", 0.0992, 0.8543, 0.9022], ["O", 0.3938, 0.7146, 0.6362], ["O", 0.6122, 0.7556, 0.7553], ["O", 0.1844, 0.4057, 0.314], ["O", 0.0094, 0.5638, 0.2413], ["O", 0.7503, 0.9393, 0.7619], ["Si", 0.8608, 0.4451, 0.7179], ["O", 0.4344, 0.1757, 0.0407], ["O", 0.2276, 0.8962, 0.6929], ["Ti", 0.5413, 0.089, 0.6589], ["Si", 0.6504, 0.4252, 0.3471], ["O", 0.403, 0.9728, 0.3784], ["O", 0.6215, 0.5552, 0.3428], ["O", 0.5235, 0.1052, 0.805], ["Ti", 0.9, 0.8794, 0.207], ["Ti", 0.0769, 0.4304, 0.2057], ["O", 0.625, 0.3711, 0.4723], ["Ti", 0.3365, 0.7401, 0.1241], ["O", 0.3869, 0.396, 0.6824], ["O", 0.9344, 0.4016, 0.8241], ["Ti", 0.0504, 0.1922, 0.6069], ["O", 0.8692, 0.7141, 0.1938], ["O", 0.4558, 0.1742, 0.2906], ["O", 0.9861, 0.8234, 0.3278], ["O", 0.046, 0.6388, 0.4636], ["Ti", 0.8504, 0.2726, 0.2978], ["Ti", 0.6686, 0.6922, 0.3896], ["O", 0.0839, 0.2921, 0.4979], ["O", 0.6012, 0.7341, 0.517], ["O", 0.6816, 0.1098, 0.9938], ["O", 0.7936, 0.344, 0.6518], ["O", 0.9127, 0.1347, 0.6228], ["Ti", 0.3605, 0.5673, 0.6405], ["O", 0.3327, 0.595, 0.1737], ["O", 0.2499, 0.1004, 0.8042], ["O", 0.6133, 0.889, 0.9289], ["Ti", 0.5351, 0.191, 0.9391], ["Ti", 0.8475, 0.9945, 0.6548], ["O", 0.9899, 0.3067, 0.2585], ["O", 0.387, 0.4958, 0.9899], ["O", 0.0656, 0.7079, 0.7001], ["O", 0.7818, 0.2026, 0.1816], ["O", 0.5538, 0.9848, 0.1573], ["Ti", 0.1709, 0.2216, 0.8564], ["O", 0.4128, 0.8202, 0.2179], ["Ti", 0.2719, 0.0374, 0.6681], ["Si", 0.7298, 0.222, 0.0598], ["O", 0.5222, 0.9381, 0.6394], ["Ti", 0.5218, 0.9145, 0.2868], ["O", 0.8505, 0.9994, 0.2973], ["Ti", 0.5271, 0.7884, 0.6337], ["O", 0.5113, 0.3248, 0.8654], ["O", 0.7677, 0.5294, 0.7687], ["O", 0.0955, 0.2592, 0.7341], ["Ti", 0.4674, 0.3665, 0.5479], ["O", 0.95, 0.5006, 0.6337], ["O", 0.4017, 0.719, 0.9838], ["Ti", 0.0681, 0.5933, 0.6019], ["O", 0.1997, 0.7961, 0.0932], ["O", 0.1866, 0.4485, 0.0957], ["O", 0.3587, 0.2995, 0.4673], ["O", 0.3939, 0.0984, 0.5799], ["O", 0.8055, 0.5648, 0.011], ["O", 0.6107, 0.2858, 0.0605], ["O", 0.1564, 0.0856, 0.5871], ["Si", 0.4487, 0.6076, 0.9291], ["O", 0.2345, 0.1557, 0.3627], ["O", 0.9783, 0.9312, 0.7033], ["Ti", 0.376, 0.1139, 0.4057], ["O", 0.8187, 0.2777, 0.9783], ["O", 0.9729, 0.4426, 0.0731], ["O", 0.4055, 0.5668, 0.8041], ["Ti", 0.7633, 0.0332, 0.4144], ["O", 0.5798, 0.3549, 0.2597], ["O", 0.7898, 0.1994, 0.4277], ["Ti", 0.0929, 0.8472, 0.7506], ["O", 0.0072, 0.8993, 0.1024]]}, "structure_after_r2scan": {"lattice_angstrom": [[11.848, -0.06, 0.265], [-0.06, 12.21, -0.226], [0.265, -0.226, 11.776]], "sites_fractional": [["Ti", 0.6592, 0.9617, 0.0544], ["O", 0.5794, 0.5953, 0.9191], ["Ti", 0.9241, 0.607, 0.0975], ["Ti", 0.7305, 0.609, 0.8843], ["Si", 0.3139, 0.4721, 0.125], ["O", 0.2174, 0.5342, 0.5963], ["O", 0.7803, 0.402, 0.3166], ["Ti", 0.2074, 0.3053, 0.4012], ["Ti", 0.7032, 0.26, 0.5573], ["O", 0.7821, 0.9078, 0.1013], ["Ti", 0.4858, 0.2794, 0.1804], ["O", 0.8089, 0.7064, 0.4242], ["O", 0.8326, 0.9439, 0.5254], ["O", 0.6319, 0.7883, 0.2789], ["O", 0.6325, 0.9867, 0.3891], ["O", 0.3608, 0.3641, 0.1807], ["O", 0.7677, 0.7476, 0.8473], ["Ti", 0.3912, 0.397, 0.8475], ["O", 0.0606, 0.2312, 0.9516], ["O", 0.279, 0.3132, 0.9001], ["O", 0.5579, 0.2647, 0.633], ["Ti", 0.9556, 0.3392, 0.9523], ["O", 0.6809, 0.1084, 0.5881], ["Si", 0.6843, 0.8462, 0.8166], ["Si", 0.0946, 0.8029, 0.0318], ["O", 0.4619, 0.5122, 0.5478], ["Ti", 0.9466, 0.6931, 0.3497], ["O", 0.0278, 0.6841, 0.0193], ["O", 0.1299, 0.8391, 0.9043], ["O", 0.3789, 0.7075, 0.6509], ["O", 0.5944, 0.7923, 0.73], ["O", 0.1642, 0.4182, 0.3188], ["O", 0.9945, 0.5653, 0.242], ["O", 0.753, 0.9488, 0.7639], ["Si", 0.868, 0.436, 0.7098], ["O", 0.434, 0.1819, 0.0463], ["O", 0.2308, 0.8868, 0.6741], ["Ti", 0.5329, 0.1039, 0.6517], ["Si", 0.6477, 0.4324, 0.35], ["O", 0.4049, 0.9885, 0.3765], ["O", 0.6312, 0.5609, 0.3707], ["O", 0.5253, 0.1126, 0.8024], ["Ti", 0.901, 0.8785, 0.2036], ["Ti", 0.0665, 0.4343, 0.2048], ["O", 0.6181, 0.3623, 0.4665], ["Ti", 0.3338, 0.7296, 0.1489], ["O", 0.3733, 0.3912, 0.6918], ["O", 0.9387, 0.3902, 0.8129], ["Ti", 0.0723, 0.1796, 0.6061], ["O", 0.8675, 0.719, 0.1933], ["O", 0.48, 0.1875, 0.2964], ["O", 0.991, 0.8266, 0.322], ["O", 0.0431, 0.6473, 0.46], ["Ti", 0.8469, 0.271, 0.2942], ["Ti", 0.6599, 0.7072, 0.3944], ["O", 0.0848, 0.2767, 0.4937], ["O", 0.5583, 0.7777, 0.496], ["O", 0.6761, 0.107, 0.9958], ["O", 0.8003, 0.337, 0.6413], ["O", 0.9333, 0.1236, 0.6465], ["Ti", 0.3544, 0.5611, 0.6522], ["O", 0.3277, 0.5876, 0.1943], ["O", 0.257, 0.0848, 0.7967], ["O", 0.6125, 0.8855, 0.931], ["Ti", 0.536, 0.1953, 0.9398], ["Ti", 0.8715, 0.9857, 0.6644], ["O", 0.9858, 0.3046, 0.2443], ["O", 0.3952, 0.4897, 0.0049], ["O", 0.0767, 0.6938, 0.7034], ["O", 0.7718, 0.1968, 0.1836], ["O", 0.55, 0.9725, 0.1655], ["Ti", 0.1814, 0.2099, 0.8523], ["O", 0.4092, 0.8066, 0.2479], ["Ti", 0.2896, 0.023, 0.6577], ["Si", 0.7292, 0.2173, 0.0594], ["O", 0.4511, 0.9585, 0.648], ["Ti", 0.5243, 0.9051, 0.2967], ["O", 0.8558, 0.9989, 0.2978], ["Ti", 0.4877, 0.8108, 0.6297], ["O", 0.5163, 0.3279, 0.8687], ["O", 0.773, 0.5194, 0.7638], ["O", 0.1267, 0.2582, 0.726], ["Ti", 0.4609, 0.3643, 0.5563], ["O", 0.9571, 0.4933, 0.623], ["O", 0.4043, 0.7102, 0.0055], ["Ti", 0.0728, 0.5894, 0.5908], ["O", 0.2001, 0.7861, 0.1113], ["O", 0.1838, 0.4512, 0.0959], ["O", 0.3507, 0.3174, 0.4641], ["O", 0.3996, 0.1302, 0.5675], ["O", 0.8043, 0.5777, 0.0065], ["O", 0.6145, 0.2888, 0.0616], ["O", 0.1767, 0.0758, 0.5721], ["Si", 0.4453, 0.6019, 0.9386], ["O", 0.244, 0.1718, 0.3423], ["O", 0.9897, 0.9112, 0.7128], ["Ti", 0.3783, 0.1281, 0.4001], ["O", 0.8234, 0.2687, 0.9769], ["O", 0.9686, 0.4454, 0.0641], ["O", 0.3887, 0.5615, 0.8185], ["Ti", 0.7678, 0.0322, 0.4225], ["O", 0.5691, 0.3864, 0.2531], ["O", 0.7943, 0.1981, 0.4262], ["Ti", 0.1083, 0.8319, 0.7515], ["O", 0.0125, 0.894, 0.0957]]}, "run_times": ["r²SCAN and HSE06 on the channel's crystal in our DFT code (8 atoms): 8 s on 16 vCPUs (Intel Xeon).", "melt and quench of the insulator on the channel with PET-MAD, 10 runs (285 atoms): 580 to 1,775 s each on 16 vCPUs (AMD EPYC, Intel Xeon).", "r²SCAN relaxation of the stack in our DFT code, 10 runs (381 atoms): 153 to 373 s each on 16 vCPUs (AMD EPYC, Intel Xeon).", "melt, quench and vibrations of the glass with PET-MAD, on its energy's gradient, 6 runs (105 atoms): 3,309 to 5,382 s each on 4 vCPUs (AMD EPYC, Intel Xeon).", "r²SCAN relaxation of the glass in our DFT code, 6 runs (105 atoms): 160 to 700 s each on 16 vCPUs (AMD EPYC).", "levels of the glass in our DFT code, once with HSE06 and twice with dielectric-dependent PBE0, 6 runs (105 atoms): 289 to 649 s each on 16 vCPUs (AMD EPYC, Intel Xeon)."]}